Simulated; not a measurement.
{"formula": "BaNi10P6", "space_group": "Cmce", "property": "orbital make-up of the electronic states", "method": {"name": "r²SCAN, with Löwdin's projections of the states", "program": "our DFT code", "known_error": "In our tests on 61 crystals, our DFT code and VASP agreed within 0.05 eV on a centre and 1 point on a share nine times in ten, but another choice of orbitals often changes a share by 10 to 60% of itself, and typically moves a centre by 0.1 eV, or by 0.3 for an early metal's d and 0.7 for a metal's p."}, "notes": ["Our DFT code projects the states on free atoms' orbitals, made orthogonal by Löwdin's method, and our own script averages over energy, so counts and shares are approximate.", "A shell's centre is the mean energy of the middle 80% of its filled states, over all its element's atoms, and its marks are the means around their 10% and 90% points. Its count includes its share of the bonds, so a formally empty shell has one too.", "Energies are from the Fermi level, and states are counted down to −12 eV, or −17 for Ba 5p and P 3p. A shell may have gaps between its marks, so its centre is a mean and needn't be a level. Weight in a distant band can pull a mark far out, and the centre too.", "Densities of states are of both spins, and are converged to about 5%, except beside narrow peaks and in dips. Those at the Fermi level are averaged over about 0.1 eV, so beside a steep edge they take in its tail.", "The rest of the states lies in shells that aren't named, such as most elements' outer s, or in no orbital, as between the atoms. Most metals' empty p shells aren't projected on, so their neighbours' counts and shares take in part of that weight.", "The empty d shell of Ba is projected on for the shares, and not for the counts.", "The d shell of Ba is wide enough to take in part of the neighbours' states, so its weight at the Fermi level can be too high.", "These states are calculated without spin–orbit coupling, which would split Ba 5p."], "structure": {"cell": {"a": 6.374, "b": 16.142, "c": 8.717}, "sites": [["Ba", "4a", 0, 0, 0], ["Ni", "8e", 0.25, 0.1617, 0.25], ["Ni", "8f", 0, 0.0458, 0.618], ["Ni", "8f", 0, 0.2095, 0.7931], ["Ni", "16g", 0.1988, 0.175, 0.5285], ["P", "8e", 0.25, 0.3897, 0.25], ["P", "8f", 0, 0.0895, 0.3729], ["P", "8f", 0, 0.2088, 0.074]], "relaxed_in": "r²SCAN", "starting_structure": "a calculated one from the Materials Project"}, "values": {"filled_shells": {"Ba 5p": {"electrons_per_atom": 6.0, "centre_eV": -13.19, "lower_mark_eV": -13.9, "upper_mark_eV": -11.3}, "Ni 3d": {"electrons_per_atom": 8.9, "centre_eV": -2.49, "lower_mark_eV": -4.7, "upper_mark_eV": -1.0}, "P 3p": {"electrons_per_atom": 3.9, "centre_eV": -5.02, "lower_mark_eV": -7.2, "upper_mark_eV": -1.5}}, "states_at_the_fermi_level_per_eV_per_atom": 0.51, "mean_states_per_eV_per_atom_in_ranges_from_the_fermi_level": {"−1.5 to 0 eV": 0.85, "−0.3 to 0 eV": 0.5, "0 to 0.3 eV": 0.36, "0 to 1.5 eV": 0.43}, "shares_at_the_fermi_level_percent": {"Ni 3d": 58, "P 3p": 29, "Ba 5d": 4, "the rest": 10}, "states_at_the_fermi_level_per_eV_per_atom_of_its_element": {"Ba 5d": 0.31, "Ni 3d": 0.51, "P 3p": 0.42}}, "ground_state": {"method": "r²SCAN", "program": "our DFT code", "energy_above_hull_meV_per_atom": 5, "magnetic_order": "none"}, "notes_on_the_results": {"notes": ["Within 1.5 eV of the Fermi level the density of states, per eV and atom and averaged over about 0.1 eV, is highest (1.65) at the lower end of that range. Within 1.5 eV of the Fermi level it is lowest (0.31) at +0.20 eV."]}, "run_times": {"this_property": ["Our DFT code, r²SCAN single point with density of states, 2 runs (34 atoms, 144 k-points, 968-point k-mesh for the density of states): 2.9 to 3.1 min each on 16 vCPUs (AMD EPYC).", "Of these, the runs added for the analysis of the shells (methods run: r²SCAN) used 47 vCPU-minutes.", "Of these, the runs added for the analysis of the Fermi level (methods run: r²SCAN) used 50 vCPU-minutes.", "A calculation may also rest on runs that weren't added for it."]}}